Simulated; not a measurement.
{"compound": "In2(C6H12NO)2(Me)4", "formula": "C16H36In2N2O2", "g_per_mol": 518.1, "ligands_with_charges_guessed_from_their_bond_lengths": {"C6H12NO": "CC([O-])=NC(C)(C)C, bound by 1 N and 1 O to 2 metal atoms in the start", "Me": "[CH3-], bound by 1 C in the start"}, "crystal": "This packing is hypothetical. The start is the measured structure of Al2(C6H12NO)2(Me)4 (at 293 K, Bor-Hunn Huang et al., 2002, doi:10.1021/ic011072+; COD 4327514), with its Al replaced by In. A real crystal of the compound, if there is one, may pack or join in another way, which would probably make it less volatile. As it's used here, it's in C2/m and is made of molecules, with 1 C16H36In2N2O2 in a primitive cell.", "method": "Plane-wave PAW DFT in VASP 6.6.1, at 520 eV, without spin–orbit coupling. rev-vdW-DF2 relaxed the crystal, with its cell and in its starting symmetry unless a mode at Γ proved clearly unstable, and the free molecule. r²SCAN-D4, r²SCAN+rVV10 and, in all but the dearest crystals, PBE0-D4 are single points on those structures. The compound is taken to stay this crystal and to evaporate whole: melting, other crystal forms, the loss of a ligand and decomposition weren't calculated, so a value doesn't show that it can be sublimed. Each molecule is in a cube that keeps it over 9 Å from its images, with a dipole correction. The crystal's k-mesh is 2×2×2 for its energies, in a primitive cell of 7.8×9.0×8.8 Å. PBE0's exact exchange is cut off at 7 Å in both phases. No other size of molecule was tried in the vapour. Every method shares rev-vdW-DF2's harmonic vibrations. The crystal has no thermal expansion or disorder, which overstates the entropy of sublimation and the pressure. The gas is ideal, with one conformer and any mirror image. Above its melting point the real pressure is the liquid's, which is lower. The vibrations come from finite differences, of 0.007 Å in the gas and 0.015 Å in the crystal, in a cell of 174 atoms at one k-point, with Phonopy and no dipole–dipole correction. Imaginary modes count as real, and none as under 8 cm⁻¹. By our own approximation, each group that can turn has a weak further spring, so that its entropy tends to a free rotor's and doesn't grow without limit.", "known_errors": ["In a check against measurements, rev-vdW-DF2 met our marks for enthalpies and temperatures, but missed our mark for changes between like compounds. They're mostly halides, carbonyls, cyclopentadienyls and β-diketonates, with no amide or alkoxide. Some vibrations, single points and gases' shapes were redone after its first scores.", "On 69 measured crystals the enthalpy's mean error was 13% in rev-vdW-DF2, 13% in r²SCAN-D4, 19% in r²SCAN+rVV10 and 11% in PBE0-D4, with biases of +8%, +3%, +17% and +3%. Part of that is the measurements', as two of one compound differ by 13% on average, in the 39 that have several. In rev-vdW-DF2 the change between 92 like pairs was off by 14 kJ/mol (81% of its mean size), with the right sign in 40 of the 53 changes of 10 kJ/mol or more.", "On 29, the kelvins at which a measured pressure is reached were off by 8%, 12%, 8% and 12%, in that order of methods, and the pressures by a mean 1.0, 1.6, 1.0 and 1.7 powers of ten. For the 16 metal-organics, hypothetical packings included, log10 of the calculated pressure over the measured one averaged +1.2, +1.9, +0.1 and +2.4, and 9 M(acac)3's entropies of sublimation were 12 to 20% too high, which r²SCAN+rVV10's high enthalpies offset.", "Hypothetical packings were off by 24% in 25 enthalpies and 15% in 6 temperatures, in rev-vdW-DF2. The worst temperature, ZrBr4's, was off by -44%.", "A second DFT program, our DFT code, repeated 44 early crystals' static energies on the same structures. It differed by a mean 1.5% in r²SCAN+rVV10, but was always lower in rev-vdW-DF2: by 4 to 7% for compounds with carbon, and by up to 18% for halides.", "In small crystals, 680 eV (six tested) or finer grids (five) moved the static energies by 0.6% at most. Another 3 Å on the least vacuum and the mesh's least repeat (eleven) moved them by up to 0.3%, or 2% in SbI3. A larger cell for the vibrations moved six crystals' entropies by up to 1.6%, and their lowest optical modes by up to 7%, but in 39 whose first cell had forces of over 0.04 eV/Å it moved the entropy by up to 6%, and in 17 of those a low mode by 10 to 58%. ", "For a random 30 early molecules of over 35 atoms, a longer search of the gas's shapes, from another seed, gained at most 0.6 kJ/mol (0.3% of the static energy). "], "spin": {"net_unpaired_electrons": "0", "about": "No other spin of the crystal's own molecule was calculated. The monomer's spin was chosen separately."}, "sublimation": [{"change": "In2(C6H12NO)2(Me)4, crystal → In2(C6H12NO)2(Me)4, gas", "static_energy_kJ_per_mol": {"rev-vdW-DF2": 123.8, "r²SCAN-D4": 111.3, "r²SCAN+rVV10": 127.6, "PBE0-D4": 109.6, "range": "18.0 kJ/mol, 15% of their mean size"}, "enthalpy_at_298_K_kJ_per_mol": {"rev-vdW-DF2": 117.4, "r²SCAN-D4": 104.9, "r²SCAN+rVV10": 121.2, "PBE0-D4": 103.3, "range": "17.9 kJ/mol, 16% of their mean size"}, "entropy_at_298_K_and_1_bar_J_per_mol_K": 257, "zero_point_change_kJ_per_mol": -4.7}, {"change": "1/2 In2(C6H12NO)2(Me)4, crystal → InC8H18NO (the monomer), gas", "static_energy_kJ_per_mol": {"rev-vdW-DF2": 101.4, "r²SCAN-D4": 100.9, "r²SCAN+rVV10": 110.9, "PBE0-D4": 97.6, "range": "13.3 kJ/mol, 13% of their mean size"}, "enthalpy_at_298_K_kJ_per_mol": {"rev-vdW-DF2": 95.9, "r²SCAN-D4": 95.5, "r²SCAN+rVV10": 105.4, "PBE0-D4": 92.2, "range": "13.2 kJ/mol, 14% of their mean size"}, "entropy_at_298_K_and_1_bar_J_per_mol_K": 218, "zero_point_change_kJ_per_mol": -3.3}], "vapour_pressure_over_the_crystal": {"°C": [25, 75, 125], "log10_Pa": {"r²SCAN-D4": [0.2, 2.8, 4.7], "r²SCAN+rVV10": [0.7, 2.8], "PBE0-D4": [0.6, 3.1, 4.9]}, "K_at_which_it_is_133_Pa_(1_Torr)": {"rev-vdW-DF2": 350, "r²SCAN-D4": 334, "r²SCAN+rVV10": 380, "PBE0-D4": 327, "range": "53 K, 15% of their mean size"}, "share_of_the_molecules_there": {"In2(C6H12NO)2(Me)4": {"rev-vdW-DF2": 0.06, "r²SCAN-D4": 0.77, "r²SCAN+rVV10": 0.41, "PBE0-D4": 0.63}, "InC8H18NO (the monomer)": {"rev-vdW-DF2": 0.94, "r²SCAN-D4": 0.23, "r²SCAN+rVV10": 0.59, "PBE0-D4": 0.37}}}, "parts_of_the_first_static_energy_kJ_per_mol": {"parting_the_rigid_molecules_in_rev-vdW-DF2": 133.3, "their_relaxing_in_the_gas_in_rev-vdW-DF2": -9.5, "the_D4_term_of_r²SCAN-D4": 79.2, "the_D4_term_of_PBE0-D4": 127.3}, "in_rev-vdW-DF2": {"mean_bonds_Å": {"relaxed_crystal": {"In–N": 2.358, "In–O": 2.348, "In–C": 2.166}, "gas": {"In–N": 2.383, "In–O": 2.35, "In–C": 2.164}}, "crystal": {"stability": "In its first symmetry it had an imaginary mode at Γ, so it was pushed along that and relaxed again. That lowered it by 4.8 kJ/mol, and every value is of this lower form, of which the measured one may be an average.", "density_g_per_cm3": 1.56, "short_contacts_between_molecules_Å": {"H···H": 2.15, "C···H": 2.75, "C···C": 3.62, "In···C": 4.04}, "lowest_optical_modes_at_Γ_cm-1": "23 38 44 47 54 56 60 70 81 83 91 91", "space_group": "P-1", "hall_symbol": "-P 1", "cell_Å_and_degrees": [7.845, 8.751, 8.951, 68.489, 75.917, 79.345], "fractional_sites": "In 0.2722 0.0830 0.1028; O 0.5730 0.0768 0.0668; N 0.4084 0.2240 0.2141; C 0.5671 0.1667 0.1583; C 0.7417 0.1909 0.1840; C 0.4666 0.4659 0.2766; C 0.3570 0.2085 0.5007; C 0.1634 0.3965 0.3080; C 0.3545 0.3226 0.3236; C 0.1628 0.2806 0.9106; C 0.1823 0.8786 0.3194; H 0.7351 0.1888 0.3088; H 0.7839 0.3108 0.0980; H 0.8420 0.0928 0.1596; H 0.4015 0.5492 0.3457; H 0.4795 0.5384 0.1450; H 0.5997 0.4237 0.3046; H 0.3102 0.2788 0.5854; H 0.2690 0.1114 0.5353; H 0.4908 0.1481 0.5166; H 0.0777 0.2983 0.3386; H 0.1582 0.4799 0.1821; H 0.1093 0.4677 0.3913; H 0.0701 0.2372 0.8643; H 0.2719 0.3295 0.8101; H 0.0935 0.3801 0.9574; H 0.1124 0.7975 0.2913; H 0.2984 0.8062 0.3696; H 0.0932 0.9263 0.4118"}, "gas": {"In2(C6H12NO)2(Me)4": {"search": "The learned potential OrbMol-v2 relaxed 24 shaken starts, with any groups turned, and no other isomer tried. DFT relaxed the shape that it has in the crystal's start, and the potential's lowest. They ended within 0.3 kJ/mol.", "ligand_atoms_at_bonding_distance": "In has 2 C and 1 N and 2 O (×2)", "dipole_D": 0.91, "symmetry_within_0.3_Å": {"symmetry_number": 2, "is_chiral": true}, "lowest_modes_cm-1": "12 23 26 31 38 45 48 50 55 56 60 75", "structure_Å": "In -1.888 0.067 0.129; In 1.880 0.187 0.126; O -0.042 -0.496 1.385; O 0.014 1.385 -0.497; N -1.814 -1.802 1.605; N 1.818 1.659 -1.747; C -0.570 -1.576 1.921; C 0.559 1.936 -1.561; C 0.353 -2.364 2.814; C -0.366 2.800 -2.378; C -2.906 -2.875 3.568; C -2.138 -4.269 1.583; C -4.034 -2.665 1.354; C 4.071 1.477 -2.541; C 2.882 3.654 -2.789; C 2.220 1.645 -4.203; C -2.682 -2.906 2.046; C 2.706 2.126 -2.825; C -2.945 1.589 1.237; C -1.899 -1.014 -1.751; C 2.854 1.329 1.678; C 1.983 -1.692 -0.952; H -0.115 -3.232 3.286; H 0.742 -1.693 3.595; H 1.216 -2.702 2.220; H 0.114 3.285 -3.232; H -0.800 3.569 -1.721; H -1.200 2.179 -2.742; H -3.280 -1.885 3.871; H -1.987 -3.079 4.133; H -3.654 -3.630 3.858; H -2.863 -5.066 1.812; H -1.972 -4.256 0.494; H -1.188 -4.529 2.070; H -3.912 -2.674 0.260; H -4.447 -1.688 1.650; H -4.758 -3.447 1.629; H 4.444 1.786 -1.552; H 4.810 1.774 -3.300; H 3.983 0.379 -2.552; H 3.643 3.967 -3.521; H 1.952 4.190 -3.023; H 3.216 3.970 -1.788; H 2.087 0.552 -4.193; H 2.961 1.896 -4.978; H 1.264 2.103 -4.494; H -3.069 2.498 0.633; H -2.347 1.829 2.127; H -3.934 1.231 1.554; H -1.582 -0.370 -2.583; H -1.197 -1.856 -1.664; H -2.901 -1.410 -1.971; H 2.968 0.730 2.591; H 2.222 2.200 1.898; H 3.844 1.676 1.350; H 1.672 -2.533 -0.317; H 1.305 -1.627 -1.815; H 3.003 -1.881 -1.317"}, "InC8H18NO (the monomer)": {"search": "The learned potential OrbMol-v2 relaxed 32 shaken starts, with its groups turned and its ligands swung about the metal. DFT relaxed the shape that it has in the crystal's start, and the potential's lowest. They ended within 0.3 kJ/mol.", "net_unpaired_electrons": 0, "ligand_atoms_at_bonding_distance": "In has 2 C and 1 N and 1 O", "dipole_D": 2.44, "symmetry_within_0.3_Å": {"symmetry_number": 1, "is_chiral": true}, "lowest_modes_cm-1": "31 38 43 51 60 95 97 115 117 157 175 212", "structure_Å": "In 0.282 -0.661 0.998; O -0.029 1.568 1.161; N -0.228 0.571 -0.820; C -0.273 1.684 -0.110; C -0.600 3.073 -0.597; C 0.661 1.015 -3.096; C -1.844 0.884 -2.697; C -0.417 -1.148 -2.476; C -0.460 0.373 -2.259; C 2.416 -1.016 1.023; C -1.523 -1.612 1.717; H -0.430 3.216 -1.669; H 0.003 3.792 -0.027; H -1.659 3.286 -0.381; H 0.530 0.773 -4.163; H 1.640 0.631 -2.770; H 0.675 2.110 -2.999; H -2.042 0.594 -3.741; H -2.628 0.442 -2.062; H -1.926 1.977 -2.633; H -1.206 -1.642 -1.887; H 0.560 -1.552 -2.164; H -0.569 -1.399 -3.536; H 2.768 -1.228 2.041; H 2.920 -0.117 0.644; H 2.668 -1.870 0.379; H -1.438 -1.865 2.782; H -2.360 -0.915 1.574; H -1.719 -2.534 1.152"}}}, "doubts": ["Some of these results are doubtful; see the notes after them."], "notes_on_the_results": {"doubts": ["One k-point may be too few for the crystal's vibrations (its gap is 4.4 eV, and their cell has forces of up to 0.04 eV/Å), so the entropy and its lowest modes are less sure."]}, "run_times": ["r²SCAN single point on a molecule, to choose its spin, in VASP, 2 runs (29 to 58 atoms): 46 to 144 s each on 16 vCPUs (AMD EPYC).", "rev-vdW-DF2 relaxation of a crystal and its cell in VASP, 2 runs (58 atoms): 353 to 543 s each on 16 vCPUs (AMD EPYC).", "rev-vdW-DF2 force constants of a crystal by finite differences in VASP, 5 runs (174 atoms): 3,572 to 4,820 s each on 16 vCPUs (AMD EPYC, Intel Xeon).", "phonons and free energies from the force constants, in Phonopy, 2 runs (58 atoms): 3 to 4 s each on 4 vCPUs (AMD EPYC, Intel Xeon).", "single points on a crystal, up to r²SCAN+rVV10, in VASP (58 atoms): 207 s on 16 vCPUs (AMD EPYC).", "single points on a crystal, up to PBE0, in VASP (58 atoms): 1,094 s on 16 vCPUs (AMD EPYC).", "rev-vdW-DF2 single point on a molecule in its crystal's shape, in VASP (58 atoms): 186 s on 16 vCPUs (AMD EPYC).", "a search of a molecule's shapes, with the learned potential OrbMol-v2, 3 runs (29 to 58 atoms): 99 to 162 s each on 8 vCPUs (AMD EPYC, Intel Xeon).", "rev-vdW-DF2 relaxation of a molecule in VASP, 4 runs (29 to 58 atoms): 550 to 2,900 s each on 16 vCPUs (AMD EPYC).", "rev-vdW-DF2 force constants of a molecule by finite differences in VASP, 9 runs (29 to 58 atoms): 1,719 to 2,681 s each on 16 vCPUs (AMD EPYC, Intel Xeon).", "single points on a molecule, up to r²SCAN+rVV10, in VASP, 2 runs (29 to 58 atoms): 297 to 723 s each on 16 vCPUs (AMD EPYC).", "single points on a molecule, up to PBE0, in VASP, 2 runs (29 to 58 atoms): 88 to 743 s each on 16 vCPUs (AMD EPYC, Intel Xeon)."]}